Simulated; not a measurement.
{"formula": "BiVO4", "space_group": "Pnna", "property": "elastic stiffness", "method": {"name": "r²SCAN, from the stresses under strains of about 1% with the atoms relaxed, at 0 K", "program": "dft", "known_error": "In our tests of r²SCAN on semiconductors and insulators without moments, the bulk modulus was typically 6% from the measured one (167 crystals), and the shear modulus 4%, mostly too high (57)."}, "notes": ["The constants are the independent ones, in Voigt's notation, with x along a and y in the plane of a and b.", "The values leave out spin–orbit coupling."], "caution": "Some of these results are doubtful; see the notes after them.", "structure": {"cell": {"a": 5.753, "b": 11.062, "c": 4.89}, "sites": [["Bi", "4c", 0.25, 0, 0.2215], ["V", "4d", 0.6735, 0.25, 0.25], ["O", "8e", 0.085, 0.1022, 0.9019], ["O", "8e", 0.1484, 0.6969, -0.0092]], "relaxed_in": "r²SCAN", "starting_structure": "a guess, made by putting other elements into a known structure and scaling its cell"}, "values": {"bulk_modulus_GPa": null, "shear_modulus_GPa": null, "young_modulus_GPa": null, "poisson_ratio": null, "elastically_stable": false, "elastic_constants_GPa": {"C11": 104, "C12": 44.5, "C13": 31.8, "C22": 168, "C23": 79.8, "C33": 115, "C44": 51.9, "C55": -8.9, "C66": 27.8}, "density_g_per_cm3": 6.91}, "measured": ["Measured on BiVO4 (pucherite, Pbcn): density 6.63 g/cm³ (calculated from unit cell, X-ray).", "Measured on BiVO4 (pucherite, Pbcn): density 6.57 g/cm³.", "Measured on BiVO4 (pucherite, Pbcn): density 6.57 g/cm³ (calculated from X-ray cell)."], "ground_state": {"method": "r²SCAN", "program": "dft", "energy_above_hull_meV_per_atom": 61, "magnetic_order": "none"}, "notes_on_the_results": {"notes": ["The crystal is mechanically unstable, and has no moduli: the strain ε₅ lowers its energy.", "The remaining notes are on the crystal's structure and ground state.", "The crystal lies 61 meV per atom above another structure of this formula, one from the Materials Project in space group I4_1/a.", "Without spin–orbit coupling, a wide gap in r²SCAN of an oxide of Bi is typically within about 10% of the measured edge of absorption."]}, "run_times": {"this_property": ["r²SCAN relaxation in a fixed cell for the elastic constants, 7 runs (24 atoms, 60 k-points): from 9 s (2 steps) to 51 s (8 steps) on 16 vCPUs (Intel Xeon), summing to 3.5 min."]}}